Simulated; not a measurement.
{"formula": "Na3Ce2NpSe6", "space_group": "C2/m", "property": "relaxed structure and formation energy", "method": {"name": "r²SCAN+rVV10", "program": "dft", "known_error": "On compounds of Pa to Cm in our tests, with or without rVV10, it missed over 50 measured formation enthalpies by 0.07 to 0.08 eV per atom and 147 volumes by 2.2% on average."}, "notes": ["A learned potential took the relaxation's first steps, and DFT finished it. No distortion of lower symmetry was looked for, except any that an order of spins or orbitals brings, so the crystal may be unstable against one.", "The values with spin–orbit coupling rest on a further run, with no atom moved and the spins started along c. All the others leave it out. With Pa to Cm we haven't tested the coupling's effect on the formation energy against measurement, and it can differ much between functionals and between programs.", "The hull is built from a list of measured and predicted phases of these elements, in the same method. Most of those were relaxed by a learned potential and then loosely by DFT, which in a few left the potential's cell as it was.", "In our tests the cohesive energies of Th to Cm missed by up to 1 eV per atom.", "A label such as Na1 counts that element's sites, in the structure's order.", "The formation energy is relative to bcc Na, fcc Ce, α-Np and trigonal Se.", "Our list of phases has no other structure of this formula, so none was compared.", "r²SCAN leaves the 4f electron of trivalent Ce at the Fermi level, which can make an insulator a metal. A partly filled 4f shell has several states in r²SCAN, and a calculation can end in one that is up to 0.1 eV per atom above the lowest.", "A partly filled 5f shell has several states in r²SCAN, and a calculation can end in one that is up to 0.1 eV per atom above the lowest, with another gap and another ranking of the magnetic orders.", "The moments on neptunium are the spins alone, without the orbital moment, which opposes the spin and is usually as large or larger. The real moments on neptunium, and their order, may be quite different, or they may vanish.", "Neptunium has no stable isotope, so this crystal is radioactive.", "r²SCAN+rVV10 can choose the wrong magnetic order, or give one to a crystal that really has none.", "The moment on Ce is the spin alone, without the orbital moment, which opposes the spin and is usually larger."], "caution": "Some of these results are doubtful; see the notes after them.", "structure": {"cell": {"a": 7.406, "b": 12.854, "c": 7.272, "beta": 109.95}, "sites": [["Na", "2a", 0, 0, 0], ["Na", "4g", 0, 0.3331, 0], ["Ce", "4h", 0, 0.1666, 0.5], ["Np", "2d", 0, 0.5, 0.5], ["Se", "4i", 0.2497, 0, 0.7396], ["Se", "8j", 0.2445, 0.3349, 0.7395]], "relaxed_in": "r²SCAN+rVV10", "before_relaxation": {"source": "a calculated one from the Alexandria database", "space_group": "C2/m", "cell": {"a": 7.386, "b": 12.793, "c": 7.391, "beta": 109.46}, "sites": [["Na", "2a", 0, 0, 0], ["Na", "4g", 0, 0.3331, 0], ["Ce", "4h", 0, 0.1666, 0.5], ["Np", "2d", 0, 0.5, 0.5], ["Se", "4i", 0.2481, 0, 0.7341], ["Se", "8j", 0.2432, 0.335, 0.7346]]}}, "values": {"formation_energy_eV_per_atom": -1.878, "energy_above_hull_meV_per_atom": 0, "cohesive_energy_eV_per_atom": 4.65, "band_gap_eV": 0.75, "gap_is_direct": false, "least_direct_gap_eV": 0.77, "density_g_per_cm3": 5.41, "volume_Å3_per_atom": 27.11, "magnetic_order": "ferromagnetic", "kind_of_order_is_decided_in_this_method": false, "net_moment_μB_per_formula_unit": 6.0, "formation_energy_with_spin_orbit_eV_per_atom": -1.86, "band_gap_with_spin_orbit_eV": 0.69, "dimensions_of_bonding": 3, "is_polar": false, "nearest_neighbours_Å": {"Np–Se": 2.94, "Ce–Se": 2.97, "Na–Se": 3.03}, "neighbours": {"Na1": "6 Se (4 at 3.04 and 2 at 3.07 Å) [NaSe₆ octahedron]", "Na2": "6 Se (2 at 3.03, 2 at 3.04 and 2 at 3.06 Å) [NaSe₆ octahedron]", "Ce": "6 Se (4 at 2.97 and 2 at 2.98 Å) [CeSe₆ octahedron, angles 87 to 93°]", "Np": "6 Se (4 at 2.94 and 2 at 2.95 Å) [NpSe₆ octahedron]", "Se1": "1 Np at 2.95 Å, 2 Ce at 2.97 Å and 3 Na (2 at 3.04 and 1 at 3.07 Å)", "Se2": "1 Np at 2.94 Å, 2 Ce at 2.97 and 2.98 Å and 3 Na (1 at 3.03, 1 at 3.04 and 1 at 3.06 Å)"}, "lowest_mixture_of_other_formulas": [{"formula": "NaCeSe2", "space_group": "R-3m", "share_of_atoms": 0.667, "formation_energy_eV_per_atom": -1.948, "structure_is_from": "the Materials Project"}, {"formula": "NaNpSe2", "space_group": "R-3m", "share_of_atoms": 0.333, "formation_energy_eV_per_atom": -1.734, "structure_is_from": "OQMD"}], "energy_above_that_mixture_meV_per_atom": -2}, "notes_on_the_results": {"notes": ["A run with spin–orbit coupling can settle in several states, so it was started both afresh and from the saved density of a run without the coupling. The start from the density gives the values with the coupling, since it ended 58 meV per Ce or Np atom below the fresh start, which had a gap of 0.66 eV. These starts can't rule out a still lower state. Each run that read the density was on the DFT code, and its time includes a repeat of the run that saved it.", "Through its 6 Se, each Na shares edges with 6 Na, 4 Ce and 2 Np, and corners with 4 Ce and 2 Np. Through its 6 Se, Ce shares edges with 6 Na, 3 Ce and 3 Np, and corners with 6 Na. Through its 6 Se, Np shares edges with 6 Na and 6 Ce, and corners with 6 Na.", "The magnetic order is undecided, since the runs disagree on how the lowest states rank.", "The magnetic order is in doubt, since the runs that ranked the orders may have filled the orbitals differently.", "The band gap is indirect, from the zone-boundary point k = (0, 0, 0.5) to the zone-boundary point k = (0.5, 0.5, −0.5). Both edges of the gap belong to the majority spin. The least direct gap within one spin lies at the zone-boundary point k = (0.5, 0.5, −0.5). r²SCAN puts the filled 5f levels of neptunium too high and the empty ones too low, so the real gap may be much wider than r²SCAN's. Here k is in the reciprocal axes of the conventional cell."]}, "run_times": {"relaxation_and_ground_state": ["The learned potential PET-OMat, first guess at the structure, which DFT may not use (12 atoms): 7 s on 4 vCPUs (Intel Xeon).", "r²SCAN+rVV10 single point, 6 runs (12 atoms, spin-polarised): from 1.7 min (36 k-points, light settings) to 11 min (40 k-points, light settings) on 4 vCPUs (Intel Xeon), summing to 28 min.", "r²SCAN+rVV10 single point, 13 runs (spin-polarised): from 39 s (24 atoms, 20 k-points, light settings) to 30 min (24 atoms, 60 k-points) on 16 vCPUs, summing to 61 min.", "r²SCAN+rVV10 single point, 3 runs (24 atoms, spin-polarised): from 13 min (75 k-points) to 25 min (96 k-points) on 32 vCPUs (Intel Xeon), summing to 61 min.", "r²SCAN+rVV10 relaxation (12 atoms, 4×4×4 k-mesh, spin-polarised, 6 steps): 4.4 min on 16 vCPUs (Intel Xeon).", "r²SCAN+rVV10 single point, with its SCF unconverged, 2 runs (24 atoms, 96 k-points, spin-polarised): 6.5 to 11 min each on 16 vCPUs (Intel Xeon).", "r²SCAN+rVV10 single point with band energies, 3 runs (12 atoms, spin-polarised): from 88 s (36 k-points, bands at 17 k-points) to 2.8 min (5×5×5 k-mesh, bands at 50 k-points) on 16 vCPUs (Intel Xeon), summing to 6.9 min.", "r²SCAN+rVV10+SOC single point with band energies (12 atoms, 36 k-points, bands at 17 k-points): 9.1 min on 16 vCPUs (Intel Xeon).", "r²SCAN+rVV10+SOC single point with band energies (12 atoms, 36 k-points, bands at 17 k-points): 21 min on 4 vCPUs (Intel Xeon).", "Together these used 62 vCPU-hours."]}}